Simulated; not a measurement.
{"series": "recombinative desorption, as the crystal changes (reaction: Cl* + H* → HCl(g); face: (001)-2×1; cover of the other sites: none; strain: that of growth on Si; at neighbouring atoms of two dimers in one row (Si–Cl and Ge–H))", "what_changes": "the crystal", "about": "These values are gathered from the members' own records, and the series may have further members that aren't given here. A pair of members is compared in the methods that have both. The methods disagree on it if two put it in opposite orders, each by more than any stated margin, and it's otherwise too close to tell if one is within that margin. Signs are counted likewise. A percentage is null where the mean size is within the margin. Agreement between methods doesn't show that they're right.", "quantities": [{"quantity": "the largest rise on the whole way from the reactants to the products, any desorption included, in eV", "methods_and_checks": ["Plane-wave PAW DFT on slabs in the DFT code, with no zero-point terms. A learned potential proposed the structures, r²SCAN+rVV10 converged them, and any other method is a single point on those. This sort of step missed our check against measurements. Against 6 measured barriers to the desorption of H₂ from Si, Ge and diamond, and of HCl and HBr from Ge, with zero-point terms added and the lowest of our mechanisms for each, r²SCAN+rVV10 was off by 0.33 eV on average (15% of their mean size), and too high in 4. On the same structures the error was 0.34 eV (15%) in HSE06-D3(BJ), 0.43 eV (19%) in rev-vdW-DF2, 0.49 eV (21%) in RPBE. Of 8 differences over 0.3 eV between those cases, r²SCAN+rVV10 had the right sign in 8, and was off by 0.63 eV (39%) on average. Most of the references rest on desorption peaks with an assumed prefactor, and are uncertain by about 15%. The largest misses, on diamond, are each for one mechanism. RPBE has no dispersion term, so can put a state that dispersion binds, as it does a large adsorbed molecule, far too high. The methods' agreement is therefore also counted without it."], "members": [{"member": "Si", "note": "No path was found."}, {"member": "Si₀.₅Ge₀.₅", "note": "Its own record lists a doubt.", "r²SCAN+rVV10": 2.17, "HSE06-D3(BJ)": 2.1, "rev-vdW-DF2": 1.85, "RPBE": 1.55}, {"member": "Si₀.₇₅Ge₀.₂₅", "note": "No saddle was found.", "r²SCAN+rVV10": 2.19, "HSE06-D3(BJ)": 2.1, "rev-vdW-DF2": 1.88, "RPBE": 1.51}], "agreement": {"margin": 0.03, "all methods but RPBE": {"on_each_member's_sign": {"agree": 2, "disagree": 0}, "on_each_pair's_order": {"agree": 0, "disagree": 0, "too_close_to_tell": 1}}, "all methods": {"on_each_member's_sign": {"agree": 2, "disagree": 0}, "on_each_pair's_order": {"agree": 0, "disagree": 0, "too_close_to_tell": 1}}, "HSE06-D3(BJ) against r²SCAN+rVV10": {"on_each_member's_sign": {"agree": 2, "disagree": 0}, "on_each_pair's_order": {"agree": 0, "disagree": 0, "too_close_to_tell": 1}, "mean_difference": -0.08, "mean_absolute_difference_as_percent_of_the_mean_size": 3.7, "mean_absolute_difference_in_changes_between_members_as_percent_of_their_mean_size": null}, "rev-vdW-DF2 against r²SCAN+rVV10": {"on_each_member's_sign": {"agree": 2, "disagree": 0}, "on_each_pair's_order": {"agree": 0, "disagree": 0, "too_close_to_tell": 1}, "mean_difference": -0.315, "mean_absolute_difference_as_percent_of_the_mean_size": 14.4, "mean_absolute_difference_in_changes_between_members_as_percent_of_their_mean_size": null}, "RPBE against r²SCAN+rVV10": {"on_each_member's_sign": {"agree": 2, "disagree": 0}, "on_each_pair's_order": {"agree": 0, "disagree": 0, "too_close_to_tell": 1}, "mean_difference": -0.65, "mean_absolute_difference_as_percent_of_the_mean_size": 29.8, "mean_absolute_difference_in_changes_between_members_as_percent_of_their_mean_size": null}}}, {"quantity": "the reaction energy, in eV", "methods_and_checks": ["Plane-wave PAW DFT on slabs in the DFT code, with no zero-point terms. A learned potential proposed the structures, r²SCAN+rVV10 converged them, and any other method is a single point on those. This sort of step missed our check against measurements. Against 6 measured barriers to the desorption of H₂ from Si, Ge and diamond, and of HCl and HBr from Ge, with zero-point terms added and the lowest of our mechanisms for each, r²SCAN+rVV10 was off by 0.33 eV on average (15% of their mean size), and too high in 4. On the same structures the error was 0.34 eV (15%) in HSE06-D3(BJ), 0.43 eV (19%) in rev-vdW-DF2, 0.49 eV (21%) in RPBE. Of 8 differences over 0.3 eV between those cases, r²SCAN+rVV10 had the right sign in 8, and was off by 0.63 eV (39%) on average. Most of the references rest on desorption peaks with an assumed prefactor, and are uncertain by about 15%. The largest misses, on diamond, are each for one mechanism. RPBE has no dispersion term, so can put a state that dispersion binds, as it does a large adsorbed molecule, far too high. The methods' agreement is therefore also counted without it."], "members": [{"member": "Si", "r²SCAN+rVV10": 2.35, "HSE06-D3(BJ)": 2.24, "rev-vdW-DF2": 1.85, "RPBE": 1.51}, {"member": "Si₀.₅Ge₀.₅", "note": "Its own record lists a doubt.", "r²SCAN+rVV10": 2.17, "HSE06-D3(BJ)": 2.1, "rev-vdW-DF2": 1.85, "RPBE": 1.48}, {"member": "Si₀.₇₅Ge₀.₂₅", "r²SCAN+rVV10": 2.19, "HSE06-D3(BJ)": 2.1, "rev-vdW-DF2": 1.88, "RPBE": 1.51}], "agreement": {"margin": 0.03, "all methods but RPBE": {"on_each_member's_sign": {"agree": 3, "disagree": 0}, "on_each_pair's_order": {"agree": 0, "disagree": 0, "too_close_to_tell": 3}}, "all methods": {"on_each_member's_sign": {"agree": 3, "disagree": 0}, "on_each_pair's_order": {"agree": 0, "disagree": 0, "too_close_to_tell": 3}}, "HSE06-D3(BJ) against r²SCAN+rVV10": {"on_each_member's_sign": {"agree": 3, "disagree": 0}, "on_each_pair's_order": {"agree": 2, "disagree": 0, "too_close_to_tell": 1}, "mean_difference": -0.09, "mean_absolute_difference_as_percent_of_the_mean_size": 4.0, "mean_absolute_difference_in_changes_between_members_as_percent_of_their_mean_size": 22.2}, "rev-vdW-DF2 against r²SCAN+rVV10": {"on_each_member's_sign": {"agree": 3, "disagree": 0}, "on_each_pair's_order": {"agree": 0, "disagree": 0, "too_close_to_tell": 3}, "mean_difference": -0.377, "mean_absolute_difference_as_percent_of_the_mean_size": 16.8, "mean_absolute_difference_in_changes_between_members_as_percent_of_their_mean_size": 105.6}, "RPBE against r²SCAN+rVV10": {"on_each_member's_sign": {"agree": 3, "disagree": 0}, "on_each_pair's_order": {"agree": 0, "disagree": 0, "too_close_to_tell": 3}, "mean_difference": -0.737, "mean_absolute_difference_as_percent_of_the_mean_size": 32.9, "mean_absolute_difference_in_changes_between_members_as_percent_of_their_mean_size": 88.9}}}]}